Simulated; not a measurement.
{"formula": "Zr3N4", "space_group": "I-43d", "property": "each d shell's own U and V, and the gap and moments with them", "method": {"name": "linear response for U and V, starting from the crystal as relaxed in r²SCAN", "program": "dft", "settings": {"element": "Zr"}, "run_in": "PBEsol+U+V", "as_run": ["The DFT code calculated U and V by linear response in PBEsol, without spin and with no atom moved, and repeated that until they were self-consistent."], "by_quantity": ["band gap: PBEsol with its own U and V"], "in_general": "U, the repulsion within a d shell, and V, that with the ligands' p shells, come from their occupations' response to shifted levels, self-consistently in PBEsol, on the ground state's structure and magnetic order. A U belongs to its functional and orbitals, here the 2+ ions'. Gaps missed measured ones by 0.7 eV on average. A 3d oxide's valence top can be falsely O p, as in LiCoO₂. The DFT code calculates the states, their responses and each U and V. Our own scripts take means, gaps and orbitals' shares from its outputs, and the middle of any V that it gives only as a range.", "caveats": ["U and V are calculated, but the orbitals on which they act were chosen here partly for giving gaps nearer to some measured ones, perhaps including this crystal's."]}, "notes": ["The DFT code calculated U and V by linear response in PBEsol, without spin and with no atom moved, and repeated that until they were self-consistent."], "values": {"mean_U_by_linear_response_in_eV": 3.44, "mean_V_to_the_ligands_by_linear_response_in_eV": 0.71, "band_gap_by_PBEsol+U+V_in_eV": 1.19, "largest_moment_of_an_atom_by_PBEsol+U+V_in_μB": 0, "d_share_of_the_valence-band_top_by_PBEsol+U+V_in_%": 1}, "structure": {"cell": {"a": 6.776}, "sites": [["Zr", "12a", 0.375, 0, 0.25], ["N", "16c", 0.0647, 0.0647, 0.0647]], "relaxed_in": "r²SCAN", "starting_structure": "a measured one from the Crystallography Open Database"}, "notes_on_the_results": {"notes": ["U: Zr 3.44 eV. V: Zr–N 0.80 eV at 2.22 Å and 0.62 eV at 2.49 Å.", "Raising the d levels of one Zr atom drives electrons out of its shell at 0.374 per eV with the potential held, and at 0.178 once the other electrons have responded. U is roughly the difference of those two rates' reciprocals.", "Occupations of the natural d orbitals, out of 1: Zr, 2.24 electrons, 0.29, 0.24, 0.20 × 3 of each spin.", "Band gap: U and V give 1.19 eV, the same U alone gives 1.06 eV, and plain PBEsol gives 0.61 eV.", "Within 0.3 eV of the k-mesh's band edges, the valence band is 96% N p, and the conduction band 92% Zr d and 5% N p. Here d is counted on the 2+ ions' orbitals."]}, "run_times": {"this_calculation": ["PBEsol+U+V self-consistent Hubbard parameters by DFPT with ground states and bands (14 atoms, 2×2×2 k-mesh, 2×2×2 q-mesh): 83 s on 4 vCPUs (AMD EPYC)."]}}